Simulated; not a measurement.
{"formula": "CaIr(BO3)2", "space_group": "R-3", "property": "refractive index and optical absorption", "method": {"name": "r²SCAN by independent particles, moved to HSE06's gap, without excitons, local fields, phonons or spin–orbit coupling", "program": "The DFT code (and the DFT code for the ground state's spin–orbit coupling)", "known_error": "We have no test on magnets, and in our tests on 54 other crystals with direct gaps over 1.2 eV, it missed the refractive index measured below the gap by 3% on average."}, "notes": ["Spin–orbit coupling, which is left out, may change the gap and this spectrum.", "The onsets share the error of HSE06's gap. In our one test on a magnet of a 4d or 5d metal HSE06's gap was about 2 eV wider than the measured one, and in 44 magnetic insulators of 3d metals it missed by 0.7 eV on average.", "The remaining notes are on the crystal's structure and ground state.", "The magnetic orders were compared without spin–orbit coupling, which is strong on Ir, and can change which is lowest.", "r²SCAN can choose the wrong magnetic order, or give one to a crystal that really has none."], "caution": "Some of these results are doubtful; see the notes after them.", "values": {"refractive_index_at_long_wavelengths": 2.14, "electronic_permittivity": 4.58, "refractive_index_at_589_nm": 1.92, "refractive_index_at_589_nm_by_polarisation": {"across c": 1.73, "along c": 1.63}, "birefringence_at_long_wavelengths": 0.259, "birefringence_at_589_nm": 1.141, "abbe_number": null, "onset_of_direct_absorption_at_1_per_μm_eV": 1.93, "onset_above_band_gap_eV": 0.14, "onset_of_direct_absorption_at_10_per_μm_eV": 1.95, "direct_absorption_at_589_nm_per_μm": 31, "efficiency_of_an_ideal_solar_cell_0.5_μm_thick_by_direct_absorption_percent": 17.2}, "structure": {"cell": {"a": 4.81, "c": 15.864}, "sites": [["Ca", "3a", 0, 0, 0], ["Ir", "3b", 0, 0, 0.5], ["B", "6c", 0, 0, 0.2363], ["O", "18f", 0.0273, 0.2987, 0.2397]], "relaxed_in": "r²SCAN", "starting_structure": "a calculated one from the Open Quantum Materials Database"}, "ground_state": {"method": "r²SCAN", "program": "The DFT code, and the DFT code for spin–orbit coupling, in r²SCAN's locally collinear form", "energy_above_hull_meV_per_atom": 91, "magnetic_order": "antiferromagnetic"}, "notes_on_the_results": {"notes": ["Every transition is moved up by 1.37 eV, which makes the least direct gap 1.93 eV, as in HSE06. The band gap in HSE06 is 1.79 eV, and without phonons nothing is absorbed between the two.", "The transition across r²SCAN's least direct gap is weak: its Kane energy 2|p|²/m is 0.04 eV, as a mean over polarisations (0.06 across c and 0.00 along c). No transition at that point up to 3.0 eV higher has a mean Kane energy of 1 eV. But absorption is strong just above that gap, so the transition across the least direct gap doesn't describe the edge.", "Up to 9 eV, the mean ε₂, smoothed by 0.1 eV, has 6 peaks, of which the lowest in energy and the most prominent are 5.3 at 2.0 eV, 2.8 at 4.8 eV, 4.2 at 7.6 eV and 4.2 at 8.3 eV.", "Light of 589 nm lies above the direct gap, so the index there is the real part of a complex one, which we haven't tested and which can change fast with the wavelength. The mean index doesn't rise from 656 nm to 486, where it is 2.98 and 1.63, so it has no Abbe number.", "The mean indices, the absorption, its onsets and the efficiency are from n and k averaged over the three principal polarisations, whose permittivities are the eigenvalues of the complex tensor. The electronic permittivity is the mean of those eigenvalues in the static limit, and so needn't be the mean index squared. At 589 nm the three polarisations have indices of 1.53, 1.59 and 2.64, and coefficients 4πk/λ of 53, 35 and 4.3 per μm. The principal polarisations aren't all linear here, so their indices differ from those of linear ones, which give the birefringence. The calculated state has less symmetry than the space group, so the principal polarisations aren't those that the space group singles out, and this spectrum is that of one domain. A figure across c is from ε averaged over that plane. Where the polarisations differ much, a real film or powder can be far from their mean, depending on its grains' size and orientation. Strong transitions at lower photon energies push at least one polarisation's ε₁ near or below zero there. Local fields and those transitions' lifetimes would move and weaken that resonance, so the values at this wavelength are only rough.", "Sunlight (AM1.5G) offers 19.9 mA/cm² above the band gap of 1.79 eV, of which a film 500 nm thick on a mirror, with no reflection at its front, absorbs 12.6 by direct transitions. With only the radiative loss of a perfect absorber with that gap, a film's efficiency would be 17.2%. That is as uncertain as the absorption near the edge.", "The shift exceeds the gap that it corrects, so the strength of the absorption near the edge is uncertain. Where that absorption is strong, the index is uncertain too, even at long wavelengths. In a magnet one shift for all transitions is crude, and those within an ion's own shell, which colour many such crystals, are missing. Its magnetic order, with its orbitals, has less symmetry than the given structure, and so adds to any difference between polarisations. Domains, or warmth, would average that part out. If p, d or f levels of Ir form a band edge, spin–orbit coupling mixes them, which can brighten a weak or forbidden transition, though not one that parity forbids.", "The order of its spins splits polarisations that the given structure makes alike, so the spread of the onsets is unsure, and the birefringence may owe something to that order.", "HSE06 can hold up moments and open a false gap in a compound of a 4d or 5d metal that is really a metal, as many ruthenates and molybdates are.", "The remaining notes are on the crystal's structure and ground state.", "Without a U, the gap in r²SCAN of a compound with moments on an open d shell can be several times too narrow.", "Spin–orbit coupling takes the ground state's largest spin moment from 0.49 to 0.11 μB.", "The two runs' gaps are 0.56 eV with the coupling and 0.45 eV without it, and the gap that is given adds that change to the ground state's own.", "With spin–orbit coupling, Ir's spin density can point many ways within each atom, and r²SCAN has no unique form for that. The run with it takes the locally collinear form, which follows the spin's direction at each point. The gap and Ir's spin can depend strongly on that choice, and on the code. The projected form, which is the DFT code's default and takes only the spin along one axis, tends to give narrower gaps, and the multicollinear form wider ones. None is known to be the most accurate."]}, "run_times": {"this_property": ["HSE06 single point with band energies (20 atoms, 48 k-points, bands at 3 k-points, spin-polarised): 79 s on 16 vCPUs (AMD EPYC).", "r²SCAN single point with independent-particle optics (20 atoms, 400 k-points, 140 bands, k·p interpolation between the k-points, spin-polarised): 2.2 min on 16 vCPUs (AMD EPYC).", "r²SCAN single point with independent-particle optics (20 atoms, 400 k-points, 1 k-point for the optics, 45 empty bands, spin-polarised): 67 s on 16 vCPUs (Intel Xeon).", "Together these used 74 vCPU-minutes."]}}